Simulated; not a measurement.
{"formula": "SrSO4", "space_group": "I4_1/a", "property": "effective masses", "method": {"name": "r²SCAN without spin–orbit coupling or phonons, as the bare bands' conductivity masses, averaged over each edge's carriers at 300 K", "program": "The DFT code and BoltzTraP2 26.3.1", "known_error": "We have no test on bands as narrow as its holes', whose masses depend strongly on the functional, and whose real carriers often hop as small polarons, while in our tests the electrons' masses of 12 semiconductors were 8% off HSE06's."}, "notes": ["A carrier's mass is the harmonic mean over directions.", "The distance to the next band is the least at one k-point, among the states within 0.1 eV of the edge.", "Coordinates of k are in the reciprocal axes of the conventional cell.", "The remaining notes are on the crystal's structure and ground state.", "The gap in r²SCAN is typically 20 to 30% too narrow, by our tests."], "structure": {"origin_choice": 2, "cell": {"a": 5.018, "c": 12.175}, "sites": [["Sr", "4a", 0, 0.25, 0.125], ["S", "4b", 0, 0.25, 0.625], ["O", "16f", 0.0851, 0.0211, 0.6933]], "relaxed_in": "r²SCAN", "starting_structure": "a calculated one from the Open Quantum Materials Database"}, "values": {"electron_mass_mₑ": 0.47, "electron_density_of_states_mass_mₑ": 0.47, "effective_density_of_conduction_states_at_300_K_per_cm3": 8e+18, "conduction_bottom_at": "Γ", "distance_to_the_next_conduction_band_eV": 0.65, "hole_mass_mₑ": 4.4, "hole_masses_by_direction_mₑ": {"in the ab plane": 4.2, "along c": 4.7}, "hole_density_of_states_mass_mₑ": 9.2, "effective_density_of_valence_states_at_300_K_per_cm3": 7e+20, "valence_top_at": "near k = (0.28, 0.14, 0)", "distance_to_the_next_valence_band_eV": 0.12}, "ground_state": {"method": "r²SCAN", "program": "dft", "energy_above_hull_meV_per_atom": 37, "magnetic_order": "none"}, "notes_on_the_results": {"notes": ["The remaining notes are on the crystal's structure and ground state.", "The crystal lies 37 meV per atom above another structure of this formula, one built by analogy with a form of SrSeO₄, in space group P2_1/c.", "Another structure of this formula, a measured one (COD 9004483) in space group Pnma, lies 34 meV per atom below the crystal."]}, "run_times": {"this_property": ["r²SCAN single point with band energies, 2 runs (12 atoms, 75 k-points): 8 s (bands at 1 k-point) and 23 s (bands at 67 k-points) on 4 vCPUs (Intel Xeon).", "r²SCAN single point with band energies, 4 runs (12 atoms, 75 k-points): from 6 s to 15 s (both of those: bands at 320 k-points) on 16 vCPUs, summing to 40 s.", "BoltzTraP2, band interpolation and Boltzmann transport (12 atoms, 7 bands, 499 irreducible k-points): 7 s on 4 vCPUs (AMD EPYC).", "Together these used 13 vCPU-minutes."]}}